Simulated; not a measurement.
{"formula": "Sc3SI4Br3", "space_group": "P3m1", "property": "Bader charges", "method": {"name": "r²SCAN+rVV10, with Bader's analysis of the density", "program": "our DFT code", "known_error": "In our tests on over 100 crystals, our DFT code's and VASP's mean charges of an element differed by 0.01 e in the median, and by about 0.3 e at most, in perchlorates, where our DFT code's match a calculation with all the electrons."}, "notes": ["A Bader charge is not an oxidation state: in a salt it's usually smaller, and in an alloy it also counts how the atoms share the space.", "Our own script averages the atoms' charges, and gives any maximum of the density on a bond between two like atoms of a non-metal or metalloid to those atoms.", "The values leave out spin–orbit coupling.", "The remaining notes are on the crystal's structure and ground state.", "The gap of a halide in r²SCAN+rVV10 is typically 25 to 35% too narrow, by our tests.", "With spin–orbit coupling a gap in r²SCAN+rVV10 is usually too narrow, so it needn't be nearer the real one than the gap without."], "values": {"mean_charges_e": {"Sc": 1.85, "S": -1.16, "I": -0.6, "Br": -0.66}, "mean_basin_volumes_Å3": {"Sc": 10.8, "S": 33.4, "I": 44.3, "Br": 38.0}}, "structure": {"cell": {"a": 7.929, "c": 6.571}, "sites": [["Sc", "3d", 0.1535, 0.8465, 0], ["S", "1a", 0, 0, 0.2007], ["I", "1b", "1/3", "2/3", 0.7395], ["I", "3d", 0.5017, 0.4983, 0.2445], ["Br", "3d", 0.8405, 0.1595, 0.7609]], "relaxed_in": "r²SCAN+rVV10", "starting_structure": "a calculated one from the Open Quantum Materials Database"}, "ground_state": {"method": "r²SCAN+rVV10", "program": "our DFT code", "energy_above_hull_meV_per_atom": 36, "magnetic_order": "none"}, "run_times": {"this_property": ["Our DFT code, r²SCAN+rVV10 single point with Bader charges (11 atoms, 150 k-points): 50 s on 4 vCPUs (Intel Xeon)."]}}